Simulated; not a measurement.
{"formula": "SrAs2O4", "space_group": "C2/m", "property": "electric field gradients and quadrupole couplings", "method": {"name": "r²SCAN+rVV10", "program": "dft", "known_error": "In our tests on 74 crystals, 83 quadrupole couplings of various elements lay typically 10% from the measured ones, and within 25% four times in five, though small ones can be far off."}, "notes": ["The gradients are for atoms at rest. Vzz is the tensor's principal value of largest size. A coupling is the size of eQVzz/h, for the isotope's tabulated quadrupole moment Q (Stone, IAEA, INDC(NDS)-0833, 2021). A site's number counts its element's sites in the structure's order.", "The remaining notes are on the crystal's structure and ground state.", "The gap in r²SCAN+rVV10 is typically 20 to 30% too narrow, by our tests."], "caution": "Some of these results are doubtful; see the notes after them.", "structure": {"cell": {"a": 17.894, "b": 4.121, "c": 6.495, "beta": 94.86}, "sites": [["Sr", "4i", 0.2469, 0, 0.249], ["As", "4i", 0.093, 0, 0.7891], ["As", "4i", 0.4069, 0, 0.5669], ["O", "4i", 0.1007, 0, 0.5106], ["O", "4i", 0.1853, 0, 0.8927], ["O", "4i", 0.3139, 0, 0.6198], ["O", "4i", 0.3963, 0, 0.2854]], "relaxed_in": "r²SCAN+rVV10", "starting_structure": "a guess, made by putting other elements into another crystal's structure, and relaxing or resizing it with learned potentials"}, "values": {"sites": {"Sr": {"Vzz_1e21_V_per_m2": 3.86, "asymmetry": 0.93, "isotope": "87Sr", "quadrupole_coupling_size_MHz": 28.5, "highest_NQR_line_MHz": 4.4}, "As1": {"Vzz_1e21_V_per_m2": -31.5, "asymmetry": 0.8, "Vzz_axis": "at 40° to its shortest bond (to O)", "isotope": "75As", "quadrupole_coupling_size_MHz": 237, "highest_NQR_line_MHz": 130}, "As2": {"Vzz_1e21_V_per_m2": -32.2, "asymmetry": 0.71, "Vzz_axis": "at 39° to its shortest bond (to O)", "isotope": "75As", "quadrupole_coupling_size_MHz": 242, "highest_NQR_line_MHz": 131}, "O1": {"Vzz_1e21_V_per_m2": -9.44, "asymmetry": 0.51, "isotope": "17O", "quadrupole_coupling_size_MHz": 5.85, "highest_NQR_line_MHz": 1.68}, "O2": {"Vzz_1e21_V_per_m2": 9.42, "asymmetry": 0.04, "isotope": "17O", "quadrupole_coupling_size_MHz": 5.83, "highest_NQR_line_MHz": 1.75}, "O3": {"Vzz_1e21_V_per_m2": 9.4, "asymmetry": 0.11, "isotope": "17O", "quadrupole_coupling_size_MHz": 5.82, "highest_NQR_line_MHz": 1.74}, "O4": {"Vzz_1e21_V_per_m2": -9.05, "asymmetry": 0.52, "isotope": "17O", "quadrupole_coupling_size_MHz": 5.6, "highest_NQR_line_MHz": 1.6}}}, "ground_state": {"method": "r²SCAN+rVV10", "program": "dft", "energy_above_hull_meV_per_atom": 65, "magnetic_order": "none"}, "notes_on_the_results": {"notes": ["By Löwdin's projections, As1's p orbital along the axis of Vzz holds 0.98 electrons, and the two across it 0.59 each on average; As2's p orbital along the axis of Vzz holds 0.98 electrons, and the two across it 0.59 each on average. These counts move charge from anions to cations, so they compare only between sites with like neighbours, and to about 0.03 electron. In our tests such counts followed large changes of a gradient, but not always those of about 10%.", "Where the asymmetry is near 1, Vzz's sign and axis say little.", "The remaining notes are on the crystal's structure and ground state.", "Another structure of this formula, one built by analogy with a form of SrBi₂O₄, in space group C2, lies 52 meV per atom below the crystal."]}, "run_times": {"this_property": ["r²SCAN+rVV10 single point with electric field gradients (14 atoms, 162 k-points): 9 s on 16 vCPUs (AMD EPYC).", "r²SCAN+rVV10 single point (14 atoms, 162 k-points): 10 s on 16 vCPUs (AMD EPYC).", "Together these used 5.1 vCPU-minutes."]}}